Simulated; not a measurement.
{"formula": "ZrCr2", "space_group": "I4_1/amd", "property": "relaxed structure and ground state", "method": {"name": "r²SCAN", "program": "VASP 6.6.1", "in_general": "The crystal is relaxed with density functional theory in VASP, a plane-wave PAW code, using r²SCAN, a meta-GGA functional, with spin. DFT starts from a learned potential's guess (PET-MAD or PET-OMat) where that lies near the starting structure, and from the starting structure too where the guess goes far. A few collinear magnetic orders are tried wherever a moment survives, and the relaxation keeps the starting symmetry unless such an order lowers it. All this is at 0 K, for perfectly ordered crystals, without zero-point energy, spin–orbit coupling, a Hubbard U or long-range dispersion forces. VASP gives the energies, forces and stresses, and our own optimiser moves the atoms and the cell, with the stress corrected for the finite cutoff.", "caveats": ["In our tests r²SCAN made most magnetic metals' net moments too large, a few by over half. A weak moment can be several times too large, and even a large one may not be real.", "r²SCAN puts the magnetic metals Cr, Fe and Co too low in energy beside many of their compounds, so one that has been made can seem unstable, most of all where that element is among its competing phases. In our tests, the formation energies of CoSb, Co₂P, Zr₂Co, HfCo₂, FeGe, FeSi and Cr₃Si lay about 0.1 to 0.2 eV per atom above measured ones, but those of Pt's alloys with Cr or Fe (CrPt₃, FePt, FePt₃ and Fe₃Pt) lay about as far below."]}, "notes": ["r²SCAN puts the magnetic metals Cr, Fe and Co too low in energy beside many of their compounds, so one that has been made can seem unstable, most of all where that element is among its competing phases. In our tests, the formation energies of CoSb, Co₂P, Zr₂Co, HfCo₂, FeGe, FeSi and Cr₃Si lay about 0.1 to 0.2 eV per atom above measured ones, but those of Pt's alloys with Cr or Fe (CrPt₃, FePt, FePt₃ and Fe₃Pt) lay about as far below.", "In our tests r²SCAN made most magnetic metals' net moments too large, a few by over half. A weak moment can be several times too large, and even a large one may not be real."], "values": {"volume_Å3_per_atom": 16.73, "density_g_per_cm3": 6.46, "formation_energy_eV_per_atom": 0.12, "cohesive_energy_eV_per_atom": 4.09, "band_gap_eV": 0.0, "magnetic_order": "antiferromagnetic", "net_spin_moment_μB_per_formula_unit": 0.0, "largest_atomic_spin_moment_μB": 2.66}, "structure": {"origin_choice": 2, "cell": {"a": 5.378, "c": 6.943}, "sites": [["Zr", "4a", 0, 0.75, 0.125], ["Cr", "8d", 0, 0, 0.5]], "relaxed_in": "r²SCAN", "starting_structure": "a measured one from the Crystallography Open Database", "before_relaxation": {"space_group": "Fd-3m", "origin_choice": 2, "cell": {"a": 7.215}, "sites": [["Zr", "8a", 0.125, 0.125, 0.125], ["Cr", "16d", 0.5, 0.5, 0.5]]}}, "measured": ["Measured at an unlisted temperature, in space group Fd-3m: a = 7.215 Å (Doklady Akademii Nauk SSSR 161, 1378, 1965; COD 1524738). The relaxed volume is 6.9% larger. The relaxed crystal is less symmetric than the measured one: its cell's shape differs by strains of up to 6.1%."], "notes_on_the_results": {"notes": ["Relaxed ZrCr₂: space group I4_1/amd, 6 atoms in the primitive cell, 16.73 Å³ per atom, 6.46 g/cm³", "The crystal began in space group Fd-3m with 6 atoms in the primitive cell, and lost some of that symmetry.", "Neighbours: Zr has 12 Cr (4 at 2.93 and 8 at 3.13 Å) and 4 Zr at 3.20 Å. Cr has 6 Cr (4 at 2.57 and 2 at 2.69 Å) and 6 Zr (2 at 2.93 and 4 at 3.13 Å) [icosahedron].", "Formation energy: 0.120 eV per atom, from ω-Zr (space group P6/mmm, lower in r²SCAN than its usual form) and antiferromagnetic bcc Cr (space group Im-3m).", "Magnetism: antiferromagnetic, with no net moment. Spins are opposed in all of the Cr–Cr pairs at 2.57 Å and in none at 2.69 Å. The spins form alternating (001) layers, 1.7 Å apart. In the usual cubic axes of the undistorted crystal, they are (100) layers. The moments within atomic spheres, whose radii are about 0.4 of each atom's shortest bond and so grow with it, are Cr ±2.66 μB.", "This is the lowest state found from 18 collinear starts. On one structure from earlier in the search, far from the final one, rougher runs with fewer k-points give the states these energies in meV per Cr, by the share of pairs that are opposed: 2/3 of Cr–Cr at 2.60 Å and 1/3 at 4.51 Å, −433; this order (2/3 of Cr–Cr at 2.60 Å and 2/3 at 4.51 Å), −417; all of Cr–Zr at 3.05 Å and 1/4 of Zr–Zr at 3.19 Å (0.2 μB on Zr and 1.7 μB on only 1/4 of the Cr), −243; Cr opposed to Zr (none of Cr–Cr at 2.60 Å, all of Cr–Zr at 3.05 Å, none of Zr–Zr at 3.19 Å and none of Cr–Cr at 4.51 Å) (0.6 μB on Zr and 1.7 μB on Cr), 0. With each relaxed and with the full k-points, this state lies 90 meV per Cr below the state without moments. The order that is lowest in the list ends 0.5 meV per Cr above this one. The list leaves out further states, from −235 up.", "Band gap (r²SCAN): none, so it is a metal. The density of states at the Fermi level, averaged over about 0.1 eV, is 0.76 per eV per atom."]}, "run_times": {"this_calculation": ["VASP, r²SCAN single point, 22 runs: from 82 s (6 atoms, 7×7×7 k-mesh, light settings) to 73 min (12 atoms, 216 k-points, spin-polarised, light settings) on 4 vCPUs, summing to 5.8 h.", "VASP, r²SCAN single point, 4 runs (spin-polarised): from 4.2 min (6 atoms, 8×8×8 k-mesh) to 52 min (12 atoms, 256 k-points) on 16 vCPUs, summing to 1.8 h.", "The learned potential PET-OMat, finite-difference Hessian to precondition DFT's relaxation, 7 runs: from 7 s to 7 s (both of those: 6 atoms) on 4 vCPUs (Intel Xeon), summing to 49 s.", "VASP, r²SCAN relaxation, 2 runs (6 atoms, 6×6×6 k-mesh): 3.9 min (3 steps) and 5.7 min (4 steps) on 4 vCPUs (AMD EPYC).", "VASP, r²SCAN relaxation, 5 runs (spin-polarised): from 4.7 min (6 atoms, 6×6×6 k-mesh, 4 steps) to 36 min (12 atoms, 96 k-points, 4 steps) on 16 vCPUs, summing to 86 min.", "VASP, r²SCAN single point with band energies (6 atoms, 8×8×8 k-mesh, bands at 176 k-points, spin-polarised): 9.1 min on 16 vCPUs (Intel Xeon).", "Together these used 79 vCPU-hours."]}}